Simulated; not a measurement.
{"formula": "Pd2Tl", "space_group": "Pnma", "property": "relaxed structure and formation energy", "method": {"name": "r²SCAN", "program": "dft", "known_error": "On alloys and other crystals with few anions or none in our tests, it missed measured formation enthalpies by 0.05 eV per atom and volumes by 1.5% on average. Its competing phases and elements may have used one too. Put on one zero, their energies agreed within 0.13 meV per atom in nine of ten, but about one magnetic run in fifty ended in another state."}, "notes": ["A learned potential took the relaxation's first steps, and DFT finished it. No distortion of lower symmetry was looked for, except any that an order of spins or orbitals brings, so the crystal may be unstable against one.", "The values with spin–orbit coupling rest on a further run, with no atom moved. All the others leave it out.", "The hull is built from a list of measured and predicted phases of these elements, in the same method. Most of those were relaxed by a learned potential and then loosely by DFT, which in a few left the potential's cell as it was.", "In our tests the cohesive energies of 22 transition metals missed by 0.4 eV per atom on average, and a compound carries its elements' errors in proportion.", "Without spin–orbit coupling, which lowers free atoms of Tl, Pb, Bi and Po, the cohesive energy is too high.", "The states at the Fermi level are averaged over about 0.1 eV.", "A label such as Pd1 counts that element's sites, in the structure's order.", "The formation energy is relative to fcc Pd (ferromagnetic in r²SCAN, unlike the real metal; the moments lower it by about 10 meV per atom) and hcp Tl.", "Our list of phases has no other structure of this formula, so none was compared."], "values": {"formation_energy_eV_per_atom": -0.24, "energy_above_hull_meV_per_atom": 21, "cohesive_energy_eV_per_atom": 3.67, "band_gap_eV": 0.0, "states_at_fermi_level_per_eV_per_atom": 0.42, "unenhanced_sommerfeld_coefficient_mJ_per_K2_per_mol_of_atoms": 0.98, "density_g_per_cm3": 13.3, "volume_Å3_per_atom": 17.36, "magnetic_order": "none", "formation_energy_with_spin_orbit_eV_per_atom": -0.247, "band_gap_with_spin_orbit_eV": 0.0, "states_at_fermi_level_with_spin_orbit_per_eV_per_atom": 0.43, "dimensions_of_bonding": 3, "is_polar": false, "nearest_neighbours_Å": {"Pd–Tl": 2.76}, "neighbours": {"Pd1": "5 Tl (2 at 2.81, 1 at 2.87 and 2 at 2.92 Å) and 7 Pd at 2.91 to 2.99 Å [cuboctahedron]", "Pd2": "5 Tl at 2.76 to 3.07 Å and 7 Pd at 2.91 to 3.00 Å [cuboctahedron]", "Tl": "10 Pd at 2.76 to 3.07 Å and 2 Tl at 3.39 Å"}, "lowest_mixture_of_other_formulas": [{"formula": "Pd3Tl2", "space_group": "P6_3/mmc", "share_of_atoms": 0.556, "formation_energy_eV_per_atom": -0.272, "structure_is_by_analogy": true}, {"formula": "Pd3Tl", "space_group": "I4/mmm", "share_of_atoms": 0.444, "formation_energy_eV_per_atom": -0.248, "structure_is_from": "the Materials Project"}], "energy_above_that_mixture_meV_per_atom": 21}, "structure": {"cell": {"a": 5.825, "b": 4.226, "c": 8.464}, "sites": [["Pd", "4c", 0.0807, 0.25, 0.2325], ["Pd", "4c", 0.1481, 0.25, 0.5735], ["Tl", "4c", 0.1738, 0.25, 0.8994]], "relaxed_in": "r²SCAN", "before_relaxation": {"source": "a calculated one from the Materials Project", "space_group": "Pnma", "cell": {"a": 5.854, "b": 4.267, "c": 8.6}, "sites": [["Pd", "4c", 0.0695, 0.25, 0.2342], ["Pd", "4c", 0.157, 0.25, 0.572], ["Tl", "4c", 0.1785, 0.25, 0.8979]]}}, "notes_on_the_results": {"notes": ["The relaxed crystal is itself among the listed phases, one from the Materials Project, and the Materials Project or the COD lists a sample in its space group.", "No lower state came from starting with parallel spins."]}, "run_times": {"relaxation_and_ground_state": ["r²SCAN single point, 5 runs (12 atoms): from 13 s (144 k-points, light settings) to 31 s (420 k-points) on 4 vCPUs (AMD EPYC), summing to 1.8 min.", "r²SCAN relaxation (12 atoms, 180 k-points, 5 steps): 12 s on 16 vCPUs (AMD EPYC).", "r²SCAN single point with band energies (12 atoms, 210 k-points, bands at 204 k-points): 24 s on 16 vCPUs (AMD EPYC).", "r²SCAN single point with density of states (12 atoms, 108 k-points, 864-point k-mesh for the density of states): 18 s on 16 vCPUs (AMD EPYC).", "r²SCAN+SOC single point with density of states (12 atoms, 108 k-points, 864-point k-mesh for the density of states): 49 s on 16 vCPUs (AMD EPYC).", "Together these used 35 vCPU-minutes."]}}